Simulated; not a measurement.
{"formula": "Ag2Sn3Se4", "space_group": "C2/m", "property": "surface energy and band edges", "of": {"face": "(0 0 1)", "termination": "Ag, with Se at 0.11 Å beneath it as cut"}, "method": {"name": "r²SCAN+rVV10 on a slab, with HSE06 for the band edges that are marked so", "program": "dft", "known_error": "In our tests on ten faces, ionisation energies were on average 0.4 eV off in HSE06 and 0.8 in r²SCAN, and up to 1.1 and 1.7 too low (MgO), and seven faces' affinities 0.3 and 0.4 eV off on average, and up to 0.9 and 1.2; the surface energy is untested."}, "notes": ["The cut breaks 6.8 Ag–Se (2.75 Å) bonds per nm², besides 6.8 Ag–Ag (2.84 Å) contacts, for the two new faces together.", "The slab is bare and stoichiometric. A learned potential (PET-OMat) chose its cut and starting positions, from which r²SCAN+rVV10 relaxed it, with its middle held. A reconstruction may have been missed.", "The values leave out spin–orbit coupling.", "The remaining notes are on the crystal's structure and ground state.", "r²SCAN+rVV10 puts Cu's and Ag's filled d levels too high, so such a compound's gap is typically 0.6 to 1.1 eV too narrow, and can close."], "values": {"surface_energy_J_per_m2": 0.48, "ionisation_energy_eV": 5.06, "electron_affinity_eV": 4.7, "ionisation_energy_hse06_eV": 5.12, "electron_affinity_hse06_eV": 4.58, "gap_at_face_eV": 0.35, "tensile_surface_stress_averaged_over_directions_N_per_m": -0.3, "outer_atoms_move_out_from_slab_middle_A": {"Ag": -0.46}}, "structure": {"cell": {"a": 13.814, "b": 4.287, "c": 9.488, "beta": 127.76}, "sites": [["Ag", "4i", 0.3123, 0, 0.6225], ["Sn", "2a", 0, 0, 0], ["Sn", "4i", 0.3775, 0, 0.2548], ["Se", "4i", 0.0627, 0, 0.3623], ["Se", "4i", 0.317, 0, 0.9146]], "relaxed_in": "r²SCAN+rVV10", "starting_structure": "a calculated one from the Alexandria database", "slab": {"atoms": 27, "thickness_A": 22.5, "surface_cell": {"a": 4.29, "b": 7.23, "gamma": 107.2}}}, "ground_state": {"method": "r²SCAN+rVV10", "program": "dft", "energy_above_hull_meV_per_atom": 73, "magnetic_order": "none"}, "run_times": {"this_property": ["The learned potential PET-OMat, first guess at the structure, which DFT may not use (9 atoms): 9 s on 4 vCPUs (AMD EPYC).", "The learned potential PET-OMat, screening and relaxations of candidate slabs, 3 runs (at most 128 atoms): from 42 s (1 face) to 8.3 min (15 faces) on 16 vCPUs (AMD EPYC), summing to 11 min.", "r²SCAN+rVV10 relaxation in a fixed cell, 7 runs (cell with vacuum): from 38 s (18 atoms, 36 k-points, 8 steps) to 5.9 min (90 atoms, 6 k-points, 8 steps) on 16 vCPUs (Intel Xeon), summing to 18 min.", "r²SCAN+rVV10 single point, 11 runs: from 12 s (18 atoms, 28 k-points, cell with vacuum) to 3.7 min (90 atoms, 8 k-points, cell with vacuum) on 16 vCPUs (Intel Xeon), summing to 11 min.", "r²SCAN+rVV10 single point, 3 runs: from 36 s (9 atoms, 140 k-points) to 37 s (9 atoms, 144 k-points) on 4 vCPUs (Intel Xeon), summing to 1.8 min.", "r²SCAN+rVV10 single point with band energies, 3 runs (cell with vacuum): from 60 s (27 atoms, 28 k-points, bands at 32 k-points) to 5.5 min (90 atoms, 8 k-points, bands at 17 k-points) on 16 vCPUs (Intel Xeon), summing to 8.1 min.", "r²SCAN+rVV10 single point with band energies (9 atoms, 81 k-points, bands at 1 k-point): 16 s on 4 vCPUs (Intel Xeon).", "HSE06 single point with band energies (9 atoms, 81 k-points, bands at 8 k-points): 45 s on 16 vCPUs (Intel Xeon).", "HSE06 single point (9 atoms, 81 k-points): 1.8 min on 16 vCPUs (AMD EPYC).", "HSE06 single point, 3 runs (cell with vacuum): from 36 s (18 atoms, 16 k-points) to 20 min (54 atoms, 6 k-points) on 16 vCPUs, summing to 26 min.", "Together these used 21 vCPU-hours.", "These runs were for 4 cuts of its faces together."]}}